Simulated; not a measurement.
{"film": "amorphous In–Ga–Zn oxide (In:Ga:Zn = 1:4:1)", "defect": "one H in an oxygen vacancy", "method": "Plane-wave PAW DFT in VASP 6.6.1, with the potentials In_d, Ga_d_GW, Zn, O and H, at 450 eV, in a periodic amorphous cell of about 72 metal atoms, made self-consistent at the one k-point (¼, ¼, ¼). Each run begins with a rough one in PBEsol, which in a charged cell gives a BRMIX warning, as it starts from neutral atoms. Every run is a single point at a structure that r²SCAN relaxed in our DFT code, in a cell that a learned potential had quenched. A defect's structure is a minimum from a search about one site. It needn't be the lowest there, nor its charge the stable one. The cell has one defect for about 100 O, and a uniform background cancels any charge. Its O are matched to the perfect film's by the least movement, which also names any vacant site, and a distance from the defect is from the nearest of that site and its H. r²SCAN and LAK are meta-GGAs, and HSE06 is a screened hybrid. A shift is a core electron's binding energy, as XPS sees it, less its element's mean in the perfect cell. An initial-state shift has no hole, and is that of the depth of r²SCAN's 1s level, for the metals too. A shift with the hole comes from the cost in total energy of taking an electron from one atom's O 1s, In 3d, Ga 2p or Zn 2p shell and out of the cell, while the valence electrons relax, without spin, and the atoms and the other core electrons are held. That cost less the 1s level's depth is set against its mean over eight O, or two atoms of that metal, drawn at random from the perfect cell, and the difference is added to the initial-state shift. A defect's cell is aligned with the perfect one on the levels of the half of the atoms that lie furthest from the defect. The atoms described are any hydroxyl's O, the nearest metal to any H on metal and, where electrons are trapped, the nearby metal or pair of metals whose spheres gain most s electrons in r²SCAN. Beside an H, those must also match the metals that hold the electrons in our DFT code. If that leaves no O or no metal, the most changed one is added, which is that within 4 Å whose 1s level the defect moves most, up or down. In, Ga and Zn count as bonded to O within 2.65, 2.35 and 2.5 Å, and to H within 2.45, 2.2 and 2.25, and H to O within 1.3.", "film's_making": "The film is modelled by 8 cubic, periodic and stoichiometric cells of 174 atoms, with no surface and no hydrogen of their own. A learned potential cooled each from a melt, at 10 K/ps from 1,900 to 700 K, at no pressure. r²SCAN relaxed the cells to zero pressure, though a cube keeps a shear stress of about 1 GPa, and aged them: it put a vacancy (neutral, and +2) or a proton at each O, or a hydride beside each metal atom, relaxed, undid that and relaxed again, and kept any form that was over 0.04 eV lower with no O–O or metal–metal bond. A wider search can still find lower ones. A sputtered or ALD film isn't made so, and its structure may differ.", "known_errors": "An initial-state shift can have the wrong sign beside a defect: in our first 450 or so defects, r²SCAN's hole added 0.4 to 1.0 eV at a hydroxyl, and took 0.3 to 1.0 eV from a metal with trapped electrons, 0.2 ± 0.1 from a hydride's metal and 0.1 ± 0.2 from an O beside a vacancy. Beside a charged defect that was alone, with no free carriers, the shifts would be roughly 0.2 eV higher for each positive charge and lower for each negative one, which can be 100% of them, and that isn't added. The few drawn atoms leave the zero of the shifts with a hole unsure by about 0.04 eV, or 8% of a shift of 0.5 eV. In five defects' cells, a cutoff of 600 eV or four k-points moved r²SCAN's shifts by at most 0.01 eV, or 2% of their mean size. Between gases, such shifts were within about 5% of those of PySCF with all electrons, though each metal had only two or three gases. No larger cell was tried, and no second code has repeated a film.", "lab_check": "Against hydroxyls' measured O 1s shifts in eight crystalline hydroxides and oxyhydroxides, r²SCAN's were 14% (0.16 eV) off on average, mostly too small, which passes our bar of 25%. LAK's and HSE06's were 12% off. In amorphous InGaZnO₄, ZnGa₂O₄ and ZnAl₂O₄, seven separations of O 1s from a metal's line, less the same in that metal's own oxide, were 92% (0.23 eV) off in r²SCAN, which misses that bar, though the sources themselves scatter by 0.1 to 0.3 eV. The shifts of metal–metal bonds in GaSe and InSe had the right sign and were 33% too small, but are too few for a test. No shift at a vacancy or a hydride was checked.", "series": "XPS shifts: single H atoms in oxygen vacancies in amorphous In–Ga–Zn oxide (In:Ga:Zn = 1:4:1)", "cell": {"name": "cell 8, site 73, from a later search", "atoms_with_no_defect": "In12 Ga48 Zn12 O102", "side_Å": 12.8, "film's_density_g/cm³": 5.53}, "charge": "−1", "hydrogen_is": "H on metal", "metals_about_the_vacant_site_in_the_perfect_film": "InGa2", "atoms_within_4_Å_of_the_defect_or_described_below,_by_their_numbers_in_this_cell,_xyz_in_Å": "the vacant site: 0.01 -2.23 -1.33; H 173: 0.00 0.00 0.00; Ga 43: -1.31 -2.44 -1.13; Ga 32: 1.25 -0.92 -0.21; In 8: 1.06 -2.62 -2.81; O 114: 2.34 -2.48 -0.87; O 128: -2.05 -1.41 0.38; O 97: -1.87 1.04 -1.49; O 79: 1.57 -0.19 -2.08; O 115: 0.93 -2.11 1.32; In 4: -0.03 1.06 -2.56; O 131: 2.80 0.04 0.17; O 138: -2.58 -1.76 -2.34; O 100: -2.09 -4.22 -1.25; Ga 15: -2.88 0.10 -0.25; In 3: -1.08 -1.46 2.29; O 93: 1.35 2.14 1.51; O 142: -0.79 0.55 2.82; O 163: -0.67 -3.16 -4.16; Zn 65: 1.72 -4.00 0.52; O 137: 0.58 2.78 -1.52; Ga 41: 0.68 3.27 0.22; O 151: 0.14 -5.14 0.39; Ga 35: -1.87 -1.79 -4.13; O 80: 2.07 -4.52 -2.85; Ga 50: -0.88 -5.64 -1.01; O 167: -0.96 -0.21 -4.08; Ga 29: 0.72 1.52 3.16; Ga 23: 3.05 1.28 1.45; O 140: -3.28 1.39 1.01; Ga 56: 3.27 0.56 -1.68; O 139: 2.22 -1.67 -4.29; O 117: 2.21 0.24 3.04; Ga 31: 1.91 -1.62 2.82; Zn 68: -2.13 2.00 2.44; O 156: -0.30 -5.94 -2.75", "about_this_form": ["Its H is bonded as at charge +1, and metals nearby trap the two further electrons. Except in Ga-rich films with no In, such forms nearly always lie over their site's form at +1 in HSE06, even with the Fermi level at the conduction edge."], "atoms": [{"line": "O 1s of atom 128", "is": "the most changed O within 4 Å", "neighbours_(and_how_many_O_each_metal_has)": "Ga at 1.84 Å (4 O), Ga at 1.97 Å (3 O), In at 2.14 Å (6 O)", "from_the_defect_Å": 2.52, "in_the_perfect_film": "Ga at 1.84 Å (4 O), Ga at 1.87 Å (4 O), In at 2.14 Å (6 O)", "moved_from_there_Å": 0.22, "initial-state_shift_in_r²SCAN_eV": -0.04, "of_which_the_change_from_the_perfect_film_eV": -0.3, "shift_with_the_hole_eV": {"r²SCAN": -0.28, "LAK": -0.29, "HSE06": -0.26}}, {"line": "Ga 2p of atom 32", "is": "the nearest metal to an H on metal", "neighbours": "O at 1.86, 1.96, 2.01 and 2.03 Å; H at 1.57 Å; nearest metal Ga at 2.90 Å", "from_the_defect_Å": 1.57, "in_the_perfect_film": "O at 1.85, 1.89, 1.90, 1.91 and 1.97 Å; nearest metal Ga at 2.88 Å", "moved_from_there_Å": 0.35, "initial-state_shift_in_r²SCAN_eV": -0.5, "of_which_the_change_from_the_perfect_film_eV": 0.02, "shift_with_the_hole_eV": {"r²SCAN": -0.74, "LAK": -0.76, "HSE06": -0.79}}, {"line": "Ga 2p of atom 43", "is": "a metal with a share of the trapped electrons", "neighbours": "O at 1.88, 1.95 and 1.97 Å; nearest metal In at 2.91 Å", "from_the_defect_Å": 1.35, "in_the_perfect_film": "O at 1.81, 1.86, 1.87 and 1.88 Å; nearest metal Ga at 3.01 Å", "moved_from_there_Å": 0.52, "s_electrons_gained_in_r²SCAN": 0.14, "initial-state_shift_in_r²SCAN_eV": -0.05, "of_which_the_change_from_the_perfect_film_eV": -0.14, "shift_with_the_hole_eV": {"r²SCAN": -0.62, "LAK": -0.62, "HSE06": -0.63}}, {"line": "In 3d of atom 8", "is": "a metal with a share of the trapped electrons", "neighbours": "O at 2.10, 2.14, 2.25, 2.34 and 2.59 Å; nearest metal Ga at 2.91 Å", "from_the_defect_Å": 1.86, "in_the_perfect_film": "O at 2.04, 2.09, 2.12 and 2.14 Å; nearest metal Ga at 3.08 Å", "moved_from_there_Å": 0.27, "s_electrons_gained_in_r²SCAN": 0.05, "initial-state_shift_in_r²SCAN_eV": 0.05, "of_which_the_change_from_the_perfect_film_eV": -0.1, "shift_with_the_hole_eV": {"r²SCAN": -0.45, "LAK": -0.43, "HSE06": -0.5}}], "other_atoms_within_4_Å": {"columns": "the atom (and its neighbours), its distance from the defect in Å, its initial-state shift in r²SCAN, and the change in that from the perfect film, in eV", "rows": ["O 114 (InGa2Zn, was Ga2Zn) 2.39 -0.01 0.01", "O 97 (InGa2) 2.61 -0.32 -0.08", "O 79 (In2Ga2, was InGa2) 2.62 -0.44 -0.22", "O 115 (InGa2Zn, was InGa2) 2.65 -0.05 0.13", "In 4 (6 O) 2.77 -0.29 -0.04", "O 131 (Ga3) 2.81 -0.65 0.10", "O 138 (Ga3) 2.82 -0.50 -0.30", "O 100 (Ga3) 2.89 0.14 -0.25", "Ga 15 (4 O) 2.89 -0.08 -0.05", "In 3 (6 O) 2.92 0.04 0.15", "O 93 (Ga3) 2.95 -0.06 -0.03", "O 142 (InGaZn, was InGa2Zn) 2.98 -0.29 -0.25", "O 163 (InGaZn) 3.05 -0.46 -0.28", "Zn 65 (5 O, was 4 O) 3.08 -0.11 -0.20", "O 137 (In2Ga) 3.22 -0.22 -0.04", "Ga 41 (4 O) 3.34 -0.16 -0.08", "O 151 (InGaZn) 3.38 -0.67 -0.07", "Ga 35 (4 O) 3.40 -0.26 -0.11", "O 80 (InGa2) 3.43 -0.38 -0.24", "Ga 50 (4 O) 3.54 -0.12 -0.07", "O 167 (InGa2) 3.55 -0.18 -0.13", "Ga 29 (5 O) 3.58 0.00 -0.06", "Ga 23 (5 O) 3.61 -0.14 0.02", "O 140 (InGaZn) 3.70 -0.23 -0.07", "Ga 56 (5 O) 3.72 -0.22 0.03", "O 139 (InGaZn) 3.74 -0.71 -0.22", "O 117 (InGa3) 3.76 0.29 -0.01", "Ga 31 (4 O) 3.77 0.05 0.08", "Zn 68 (4 O, was 5 O) 3.80 -0.21 -0.17", "O 156 (Ga2Zn) 3.99 -0.03 -0.07"]}, "initial-state_shifts_in_r²SCAN_of_the_cell's_101_O": {"mean_change_from_the_perfect_film_of_the_19_within_4_Å_eV": -0.12, "greatest_eV": {"here": 0.81, "at_the_same_sites_in_the_perfect_film": 0.79}, "number_over_+0.8_eV": {"here": 1, "at_the_same_sites_in_the_perfect_film": 0}}, "rough_addition_to_the_shifts_beside_the_defect_if_it_were_alone,_with_no_background_or_free_carriers,_as_a_point_charge_in_the_film's_calculated_static_permittivity_eV": -0.22, "mean_seconds_for_one_hole_on_16_vCPUs,_with_the_last_two_starting_from_r²SCAN's_orbitals": {"the start in PBEsol": 336, "r²SCAN": 542, "LAK": 544, "HSE06": 3400}, "run_times": ["r²SCAN ground state, with core levels and field gradients, in VASP, 2 runs (174 atoms): 799 to 853 s each on 16 vCPUs (AMD EPYC, Intel Xeon).", "single points with a core hole in r²SCAN, then LAK, then HSE06, in VASP, 4 runs (174 atoms): 4,619 to 5,378 s each on 16 vCPUs (AMD EPYC).", "LAK ground state, with core levels and field gradients, in VASP (174 atoms): 1,139 s on 16 vCPUs (AMD EPYC).", "HSE06 ground state, with core levels and field gradients, in VASP (174 atoms): 3,404 s on 16 vCPUs (AMD EPYC)."]}